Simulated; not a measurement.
{"formula": "AgCu2PS4", "space_group": "I-42m", "property": "Seebeck coefficient against doping and temperature", "of": {"carriers": "holes"}, "method": {"name": "Boltzmann equation at a constant relaxation time, on HSE06's bands with spin–orbit coupling", "program": "The DFT code and BoltzTraP2 26.3.1", "known_error": "In our only tests with gaps over 1 eV in r²SCAN, on three oxides and TiCoSb, whose gaps reach 2.2 eV, it fell short of all 14 measured coefficients, typically by a third. Our tests had bands that were fitted to HSE06's levels at fewer k-points."}, "notes": ["Each mass is that of one parabolic band with as many holes and the same conductivity or Seebeck coefficient.", "The values without an axis are for grains of all orientations side by side.", "While one sign of carrier conducts, the coefficient depends on how the relaxation time changes with energy, and not on its length. The second set of values has scattering in proportion to the density of states, which in doped crystals missed measurements by more, nearly always falling short, and sometimes had the wrong sign.", "Doping only moves the Fermi level in the static crystal's bands, which is crude at 10²¹ per cm³. Phonon drag and polarons are left out, and whether the crystal can be so doped or so heated isn't calculated.", "The remaining notes are on the crystal's structure and ground state.", "r²SCAN puts Cu's and Ag's filled d levels too high, so such a compound's gap is typically 0.6 to 1.1 eV too narrow, and can close."], "caution": "Some of these results are doubtful; see the notes after them.", "structure": {"cell": {"a": 5.503, "c": 9.73}, "sites": [["Ag", "2a", 0, 0, 0], ["Cu", "4d", 0, 0.5, 0.25], ["P", "2b", 0, 0, 0.5], ["S", "8i", 0.2139, 0.2139, 0.3722]], "relaxed_in": "r²SCAN", "starting_structure": "a calculated one from the Alexandria database"}, "values": {"net_doping_per_cm3": [1e+18, 1e+19, 1e+20, 1e+21], "seebeck_coefficient_microvolt_per_K": {"300 K": [688, 490, 299, 135], "600 K": [781, 582, 385, 193], "900 K": [818, 620, 421, 224]}, "seebeck_coefficient_with_scattering_by_density_of_states_microvolt_per_K": {"300 K": [577, 381, 196, 75], "600 K": [707, 509, 314, 141], "900 K": [772, 574, 377, 190]}, "seebeck_coefficient_by_axis_microvolt_per_K": {"a": {"300 K": [696, 499, 307, 138], "600 K": [785, 587, 389, 196], "900 K": [821, 622, 424, 227]}, "c": {"300 K": [670, 472, 283, 126], "600 K": [770, 572, 374, 185], "900 K": [811, 612, 414, 218]}}, "conductivity_over_relaxation_time_1e18_per_ohm_m_s": {"300 K": [0.029, 0.29, 2.8, 25], "600 K": [0.023, 0.23, 2.2, 21], "900 K": [0.018, 0.18, 1.8, 17]}, "conductivity_over_relaxation_time_by_axis_1e18_per_ohm_m_s": {"a": {"300 K": [0.029, 0.29, 2.9, 27], "600 K": [0.024, 0.24, 2.4, 22], "900 K": [0.02, 0.2, 2.0, 19]}, "c": {"300 K": [0.028, 0.28, 2.7, 22], "600 K": [0.019, 0.19, 1.9, 17], "900 K": [0.015, 0.15, 1.5, 14]}}, "fermi_level_below_the_valence_band_top_eV": {"300 K": [-0.13, -0.07, -0.01, 0.08], "600 K": [-0.33, -0.22, -0.1, 0.04], "900 K": [-0.56, -0.38, -0.2, -0.01]}, "conductivity_mass_in_electron_masses": {"300 K": [0.98, 0.98, 1.0, 1.1], "600 K": [1.2, 1.3, 1.3, 1.4], "900 K": [1.5, 1.6, 1.6, 1.7]}, "seebeck_mass_in_electron_masses": {"300 K": [4.5, 4.5, 4.7, 5.2], "600 K": [4.6, 4.6, 4.6, 4.5], "900 K": [4.1, 4.1, 4.1, 3.9]}, "highest_power_factor_over_relaxation_time_1e10_W_per_m_K2_s": {"300 K": 46, "600 K": 77, "900 K": 86}, "doping_at_that_power_factor_per_cm3": {"300 K": 9e+20, "600 K": 1e+21, "900 K": 1e+21}, "seebeck_coefficient_at_that_power_factor_microvolt_per_K": {"300 K": 142, "600 K": 193, "900 K": 224}, "gap_of_these_bands_eV": 2.53}, "ground_state": {"method": "r²SCAN", "program": "dft", "energy_above_hull_meV_per_atom": 0, "magnetic_order": "none"}, "notes_on_the_results": {"notes": ["HSE06's levels were calculated at every k-point. A rough fit to them, from r²SCAN's bands, served only to choose the first of those k-points.", "The bands have a gap of 2.53 eV, against a gap of 1.62 eV in r²SCAN with spin–orbit coupling.", "Within 0.3 eV of their top, the valence bands have maxima at the zone-boundary point k = (0.5, 0.5, 0) (2 valleys), at a point near k = (0.62, 0, 0) (4 valleys, in one spin–orbit branch, 0.01 eV lower), at Γ (one valley, 0.01 eV lower), at a point near k = (0.61, 0, 0.01) (4 valleys, in one spin–orbit branch, 0.03 eV lower) and further off at other points. Here k is in the reciprocal axes of the conventional cell. Valleys with a barrier of under 15 meV between them count as one. Where the coupling parts the spins, a valley that is named for a point may lie beside it. Where two bands cross, the interpolation can make the crossing look like a valley.", "The sums count the calculated bands' states within 1.2 eV of the band edges, with BoltzTraP2's limit on the Fermi function's argument (fd._FD_XMAX) set to 60. For the second set, our script finds the mean squared velocity at each energy in bins of 0.005 meV, on up to eight randomly shifted k-meshes.", "BoltzTraP2 interpolated the bands from 342 k-points that symmetry leaves distinct, and misses further points near the edges by about 1 meV. As a check, the sums were repeated with those further points in the interpolation, with other random shifts. That changes the given tables of Seebeck coefficients and conductivities by 1% or less, with a coefficient's size taken as at least 86 μV/K and at most 500.", "The highest power factor is sought among the dopings of 10¹⁷ to 10²¹ per cm³ that give the coefficient the carriers' own sign, and leave the Fermi level within 0.5 eV of the gap. At 600 and 900 K it is still rising at one of those limits."]}, "run_times": {"this_property": ["r²SCAN+SOC single point with band energies, 4 runs (8 atoms, 75 k-points): from 10 s (bands at 30 k-points) to 28 s (bands at 142 k-points) on 16 vCPUs (AMD EPYC), summing to 77 s.", "r²SCAN+SOC single point with band energies, 2 runs (8 atoms, 75 k-points, bands at 6 k-points): 13 s each on 4 vCPUs (AMD EPYC).", "Gaussian-process model of a hybrid's correction to the bands, 4 runs: 2 to 4 s each on 4 vCPUs (Intel Xeon), summing to 12 s.", "HSE06+SOC single point with band energies, 3 runs (8 atoms, 3×3×3 k-mesh, light settings): from 70 s (bands at 20 k-points) to 1.7 min (bands at 26 k-points) on 16 vCPUs (AMD EPYC), summing to 4.3 min.", "HSE06+SOC single point with band energies, 3 runs (8 atoms, 3×3×3 k-mesh, light settings): from 3.2 min (bands at 16 k-points) to 15 min (bands at 188 k-points) on 16 vCPUs (Intel Xeon), summing to 32 min.", "BoltzTraP2, band interpolation and Boltzmann transport, 2 runs (8 atoms, 16 bands): 36 s (342 irreducible k-points) and 37 s (374 irreducible k-points) on 4 vCPUs (AMD EPYC).", "BoltzTraP2, band interpolation and search for valleys (8 atoms, 16 bands, 342 irreducible k-points): 5 s on 4 vCPUs (AMD EPYC).", "Together these used 10 vCPU-hours."]}}